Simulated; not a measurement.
{"formula": "K3BiZn2O6", "space_group": "C2/m", "property": "effective masses", "method": {"name": "r²SCAN without spin–orbit coupling or phonons, as the bare bands' conductivity masses, averaged over each edge's carriers at 300 K", "program": "The DFT code and BoltzTraP2 26.3.1", "known_error": "In our tests against HSE06 with spin–orbit coupling, r²SCAN's mean masses were 8% off for the electrons of 12 semiconductors and 13% off for the holes of nine, which were mostly too light."}, "notes": ["A carrier's mass is the harmonic mean over directions.", "The distance to the next band is the least at one k-point, among the states within 0.1 eV of the edge.", "Spin–orbit coupling on its heavy atoms can change the masses markedly.", "Coordinates of k are in the reciprocal axes of the conventional cell.", "The remaining notes are on the crystal's structure and ground state.", "The gap of an oxide of Zn, Cd, In or tetravalent Sn in r²SCAN is often half the real one."], "structure": {"cell": {"a": 5.575, "b": 9.713, "c": 6.329, "beta": 106.79}, "sites": [["K", "2a", 0, 0, 0], ["K", "4g", 0, 0.3251, 0], ["Bi", "2d", 0, 0.5, 0.5], ["Zn", "4h", 0, 0.1664, 0.5], ["O", "4i", 0.2371, 0, 0.687], ["O", "8j", 0.2255, 0.3374, 0.6818]], "relaxed_in": "r²SCAN", "starting_structure": "a calculated one from the Alexandria database"}, "values": {"electron_mass_mₑ": 0.47, "electron_masses_by_direction_mₑ": {"at 6° from a": 0.41, "along b": 0.44, "at 6° from the normal to the ab plane": 0.61}, "electron_density_of_states_mass_mₑ": 0.46, "effective_density_of_conduction_states_at_300_K_per_cm3": 7.8e+18, "conduction_bottom_at": "Γ", "distance_to_the_next_conduction_band_eV": 3.45, "hole_mass_mₑ": 2.8, "hole_masses_by_direction_mₑ": {"at 6° from a": 1.5, "along b": 3.0, "at 6° from the normal to the ab plane": 11}, "hole_density_of_states_mass_mₑ": 5.2, "effective_density_of_valence_states_at_300_K_per_cm3": 3e+20, "valence_top_at": "near k = (0.63, 0, 0)", "distance_to_the_next_valence_band_eV": 0.03}, "ground_state": {"method": "r²SCAN", "program": "dft", "energy_above_hull_meV_per_atom": 32, "magnetic_order": "none"}, "run_times": {"this_property": ["r²SCAN single point with band energies, 5 runs (12 atoms, 4×4×4 k-mesh): from 5 s to 12 s (both of those: bands at 320 k-points) on 16 vCPUs, summing to 47 s.", "r²SCAN single point with band energies (12 atoms, 4×4×4 k-mesh, bands at 1 k-point): 9 s on 4 vCPUs (Intel Xeon).", "BoltzTraP2, band interpolation and Boltzmann transport (12 atoms, 5 bands, 625 irreducible k-points): 18 s on 4 vCPUs (Intel Xeon).", "Together these used 14 vCPU-minutes."]}}